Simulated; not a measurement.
{"formula": "C16H14N2O4S", "space_group": "P-1", "property": "Bader charges", "method": {"name": "r²SCAN+rVV10, with Bader's analysis of the density", "program": "our DFT code", "known_error": "In our tests on over 100 crystals, our DFT code's and VASP's mean charges of an element differed by 0.01 e in the median, and by about 0.3 e at most, in perchlorates, where our DFT code's match a calculation with all the electrons."}, "notes": ["Sites are numbered by element in the order of the structure's list, and are given only where an element's atoms differ by 0.05 e or more.", "A Bader charge is not an oxidation state: in a salt it's usually smaller, and in an alloy it also counts how the atoms share the space.", "Our own script averages the atoms' charges, and gives any maximum of the density on a bond between two like atoms of a non-metal or metalloid to those atoms.", "The remaining notes are on the crystal's structure and ground state.", "In a crystal of molecules, the gap in r²SCAN+rVV10 was typically 35 to 45% narrower than by G₀W₀ in our tests."], "values": {"mean_charges_e": {"C": 0.2, "H": 0.12, "O": -1.3, "N": -1.39, "S": 3.16}, "charges_of_unlike_sites_e": {"C1": 0.37, "C2": 1.47, "C3": -0.17, "C4": -0.03, "C5": 0.01, "C6": 1.47, "C7": -0.03, "C8": -0.01, "C9": -0.01, "C10": -0.02, "C11": -0.04, "C12": -0.02, "C13": 0.33, "C14": -0.02, "C15": -0.04, "C16": -0.04, "H1": 0.08, "H2": 0.1, "H3": 0.14, "H4": 0.1, "H5": 0.11, "H6": 0.08, "H7": 0.07, "H8": 0.05, "H9": 0.52, "H10": 0.12, "H11": 0.05, "H12": 0.06, "H13": 0.05, "H14": 0.09, "O1": -1.21, "O2": -1.22, "O3": -1.39, "O4": -1.39, "N1": -1.29, "N2": -1.5}, "mean_basin_volumes_Å3": {"C": 9.8, "H": 6.0, "O": 18.8, "N": 12.5, "S": 5.6}}, "structure": {"cell": {"a": 6.709, "b": 9.662, "c": 11.77, "alpha": 78.11, "beta": 74.24, "gamma": 80.86}, "sites": [["C", "2i", 0.0828, 0.0201, 0.2898], ["C", "2i", 0.1063, 0.7549, 0.3518], ["C", "2i", 0.1363, 0.9435, 0.6356], ["C", "2i", 0.1565, 0.6332, 0.2874], ["C", "2i", 0.1621, 0.4893, 0.3314], ["C", "2i", 0.1746, 0.8431, 0.1489], ["C", "2i", 0.1999, 0.6859, 0.1649], ["C", "2i", 0.2136, 0.3978, 0.248], ["C", "2i", 0.2524, 0.5962, 0.0812], ["C", "2i", 0.2589, 0.4502, 0.1254], ["C", "2i", 0.2856, 0.2318, 0.85], ["C", "2i", 0.2872, 0.378, 0.8147], ["C", "2i", 0.3424, 0.1434, 0.7633], ["C", "2i", 0.3436, 0.438, 0.6942], ["C", "2i", 0.4064, 0.2026, 0.6423], ["C", "2i", 0.404, 0.3493, 0.609], ["H", "2i", 0.1161, 0.0924, 0.2041], ["H", "2i", 0.1269, 0.4476, 0.4265], ["H", "2i", 0.1395, 0.8548, 0.5902], ["H", "2i", 0.1942, 0.0308, 0.3393], ["H", "2i", 0.1911, 0.0329, 0.5667], ["H", "2i", 0.222, 0.2843, 0.2798], ["H", "2i", 0.2354, 0.1848, 0.9437], ["H", "2i", 0.2391, 0.447, 0.8814], ["H", "2i", 0.2658, 0.9621, 0.8913], ["H", "2i", 0.2848, 0.6377, -0.014], ["H", "2i", 0.3011, 0.3757, 0.0631], ["H", "2i", 0.3392, 0.5525, 0.6688], ["H", "2i", 0.4498, 0.393, 0.5144], ["H", "2i", 0.456, 0.1365, 0.5737], ["O", "2i", 0.0624, 0.7563, 0.4587], ["O", "2i", 0.195, 0.9315, 0.0576], ["O", "2i", 0.2711, 0.7541, 0.8003], ["O", "2i", 0.4745, 0.1236, 0.3722], ["N", "2i", 0.1174, 0.8771, 0.2636], ["N", "2i", 0.3268, 0.9967, 0.802], ["S", "2i", 0.3299, 0.8815, 0.7172]], "relaxed_in": "r²SCAN+rVV10", "starting_structure": "a measured one from the Crystallography Open Database"}, "ground_state": {"method": "r²SCAN+rVV10", "program": "our DFT code", "energy_above_hull_meV_per_atom": 216, "magnetic_order": "none"}, "notes_on_the_results": {"notes": ["The basins leave out 3% of the cell, where the density is under 0.001 electrons per bohr³.", "The remaining notes are on the crystal's structure and ground state.", "Its volume ends 6% smaller than in the measured structure from which it began. The calculation leaves out thermal and zero-point expansion."]}, "run_times": {"this_property": ["Our DFT code, r²SCAN+rVV10 single point with Bader charges (74 atoms, 72 k-points): 55 s on 16 vCPUs (Intel Xeon)."]}}